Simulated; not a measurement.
{"formula": "NaAg5Cl8", "space_group": "I-4", "property": "optical response and colour of a metal", "method": {"name": "r²SCAN+rVV10", "program": "dft", "known_error": "In our tests on 21 metals, its reflectance near 633 nm missed the measured one by 4 percentage points in the median, but by 19 to 28 in copper, TiN and AuAl₂, and in an earlier test by 38 in VN."}, "notes": ["The spectrum is that of independent particles, without local fields or spin–orbit coupling. The free electrons' damping isn't calculated, but taken as 0.1 eV. The transitions between bands are smeared by 0.1 eV, and their lifetimes, which would smooth peaks and dips, are left out.", "A reflectance is a flat surface's at normal incidence, and the colour is that of its mirror reflection in daylight. They and ε are means over polarisations. The film is free-standing and has that mean ε, and the sunlight is AM1.5G. The sphere is far smaller than the wavelength, and a value for a range is a mean over photon energy. The dip is the lowest clear local minimum from 390 to 750 nm, and its place is only rough.", "r²SCAN+rVV10 puts the filled d bands of Ag too high, so any transitions from them begin too low, in a true metal by some tenths of an eV.", "The lowest plasmon is taken as the first energy at which ε₁ rises through zero with an ε₂ under 2, or under 5 if that zero is sharp. The strongest peak of energy loss can lie far higher. Over 8 eV ε₁ often grazes zero, so the plasmon can be many eV wide, and another zero could have counted. Its energy hasn't been tested against measurement."], "caution": "The crystal's structure or ground state is in some doubt; see the notes after the results.", "values": {"unscreened_plasma_energy_of_free_electrons_eV": 1.47, "least_unscreened_plasma_energy_over_polarisations_eV": 1.1, "polarisation_of_plasmon_and_onset": "across c", "lowest_plasmon_eV": 16.85, "interband_onset_eV": null, "reflectance_percent": {"450 nm": 6, "550 nm": 7, "633 nm": 4, "650 nm": 5}, "permittivity_at_633_nm": {"ε1": 1.5, "ε2": 0.92}, "dip_in_reflectance": {"wavelength_nm": 630, "reflectance_percent": 4}, "interband_ε2": {"0.5 eV": 12, "0.75 eV": 6.2, "1 eV": 4.6, "1.25 eV": 3.4, "1.5 eV": 2.5, "2 eV": 0.82, "3 eV": 0.18, "5 eV": 1.3}, "colour_CIELAB": {"L*": 29, "a*": -4, "b*": 1, "C*": 4}, "sunlight_absorbed_by_an_opaque_piece_percent": 79, "daylight_through_a_10_nm_film_percent": 89, "width_of_hyperbolic_range_eV": 0.0, "absorption_of_a_small_sphere_in_water_um2_per_um3": {"400 to 700 nm": 5.8, "700 to 1350 nm": 21}, "mean_interband_ε2_from_800_to_2500_nm": 5.1}, "structure": {"cell": {"a": 8.662, "c": 7.938}, "sites": [["Na", "2a", 0, 0, 0], ["Ag", "2c", 0, 0.5, 0.25], ["Ag", "8g", 0.1998, 0.2534, 0.6249], ["Cl", "8g", 0.0364, 0.2112, 0.3414], ["Cl", "8g", 0.0435, 0.2922, 0.9079]], "relaxed_in": "r²SCAN+rVV10", "starting_structure": "a calculated one from the Alexandria database"}, "ground_state": {"method": "r²SCAN+rVV10", "program": "dft", "energy_above_hull_meV_per_atom": 28, "magnetic_order": "none"}, "notes_on_the_results": {"notes": ["The free electrons' plasma energy is 1.47 eV (1.6 across c and 1.1 along c). The plasmon is given for light polarised across c, where the crystal conducts best. That polarisation's ε₁ first rises through zero at 1.58 eV, but with an ε₂ of 2.1 that is too damped to count as a plasmon. With such a loss a zero counts only if its width is under a fifth of its energy, and this one's width is more than that energy. The lowest zero that is sharp, or has little loss, is the plasmon at 16.85 eV.", "Up to 8 eV, the mean ε₂ of the transitions between bands has a local peak of 1.3 at 2.2 eV. For light polarised across c, the ε₂ of the transitions between bands is already over 1 at 0.3 eV, the lowest energy that is looked at, so no onset is given. But it falls under 1 higher up. Counting only energies below 5 eV, it stays there longest from 2.40 eV, and that stretch ends at 4.79 eV. A clear window, in which it stays under 1 just above the plasmon, is looked for only where the plasmon lies under 5 eV.", "Between 0.5 and 5 eV, a small sphere of it in water absorbs with its most prominent peak at 1.23 eV, where its cross-section for each volume is 29 μm² per μm³ and ε is −2.2 + 2.7i for the polarisation that absorbs most. The sphere's plasmon needs ε₁ near −3.5 and a small ε₂.", "From 0.60 eV to 1.58 eV, ε₁ is negative for one polarisation and positive for another. But to count as hyperbolic it has to be larger in size than ε₂ in both, and no such range is 0.05 eV wide. Within that stretch it comes nearest at 0.80 eV, where ε is −7.7 + 6.9i across c and 3.4 + 4.3i along c.", "The remaining notes are on the crystal's structure and ground state.", "The crystal's relaxation moved far from the starting structure.", "The ground state's Fermi level lies about 0.3 eV below a gap of about 2.6 eV, with 2 holes between them for every 14 atoms.", "By the formula's charges, there are holes on its Ag or its anions, which r²SCAN+rVV10 may spread too far. So the real crystal may have moments or a gap, as most other salts with such holes do in our calculations."]}, "run_times": {"this_property": ["r²SCAN+rVV10 single point with independent-particle optics (14 atoms, 192 k-points, 166 bands, k·p interpolation between the k-points): 33 s on 16 vCPUs (AMD EPYC)."]}}